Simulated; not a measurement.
{"formula": "CsAuP2S7", "space_group": "C2/c", "property": "electric field gradients and quadrupole couplings", "method": {"name": "r²SCAN+rVV10", "program": "dft", "known_error": "These runs use's own PAW data, which differ from the ground state's."}, "notes": ["The gradients are for atoms at rest. Vzz is the tensor's principal value of largest size. A coupling is the size of eQVzz/h, for the isotope's tabulated quadrupole moment Q (Stone, IAEA, INDC(NDS)-0833, 2021). A site's number counts its element's sites in the structure's order.", "Spin–orbit coupling is left out, which can move the gradients at and beside Au. In our tests it moved some heavy elements' by next to nothing, and Bi's in Bi₂Se₃ by over half.", "The remaining notes are on the crystal's structure and ground state.", "The gap in r²SCAN+rVV10 is typically 20 to 30% too narrow, by our tests."], "values": {"sites": {"Cs": {"Vzz_1e21_V_per_m2": 4.02, "asymmetry": 0.58, "isotope": "133Cs", "quadrupole_coupling_size_MHz": 0.333, "highest_NQR_line_MHz": 0.069}, "Au": {"Vzz_1e21_V_per_m2": 8.48, "asymmetry": 0.39, "Vzz_axis": "at 85° to its shortest bond (to S)", "isotope": "197Au", "quadrupole_coupling_size_MHz": 112, "highest_NQR_line_MHz": 57.4}, "P": {"Vzz_1e21_V_per_m2": -4.29, "asymmetry": 0.41}, "S1": {"Vzz_1e21_V_per_m2": -20.1, "asymmetry": 0.55, "isotope": "33S", "quadrupole_coupling_size_MHz": 33.8, "highest_NQR_line_MHz": 17.7}, "S2": {"Vzz_1e21_V_per_m2": -19.8, "asymmetry": 0.48, "isotope": "33S", "quadrupole_coupling_size_MHz": 33.2, "highest_NQR_line_MHz": 17.2}, "S3": {"Vzz_1e21_V_per_m2": 17.5, "asymmetry": 0.28, "isotope": "33S", "quadrupole_coupling_size_MHz": 29.4, "highest_NQR_line_MHz": 14.9}, "S4": {"Vzz_1e21_V_per_m2": -20.5, "asymmetry": 0.47, "isotope": "33S", "quadrupole_coupling_size_MHz": 34.3, "highest_NQR_line_MHz": 17.8}}}, "structure": {"cell": {"a": 8.433, "b": 9.241, "c": 14.744, "beta": 89.98}, "sites": [["Cs", "4e", 0, 0.2698, 0.25], ["Au", "4c", 0.25, 0.25, 0], ["P", "8f", 0.0137, 0.1631, 0.6358], ["S", "4e", 0, 0.6932, 0.25], ["S", "8f", 0.0174, 0.3111, 0.5306], ["S", "8f", 0.1901, 0.029, 0.6492], ["S", "8f", 0.2031, 0.0682, 0.8905]], "relaxed_in": "r²SCAN+rVV10", "starting_structure": "a guess, made by putting other elements into another crystal's structure, and relaxing or resizing it with learned potentials"}, "ground_state": {"method": "r²SCAN+rVV10", "program": "dft", "energy_above_hull_meV_per_atom": 0, "magnetic_order": "none"}, "notes_on_the_results": {"notes": ["By Löwdin's projections in the DFT code, Au's d orbitals hold 9.37 electrons, and dxy + dx²−y² − (dxz + dyz)/2 − dz² is −0.46, with z along the axis of Vzz. These counts move charge from anions to cations, so they compare only between sites with like neighbours, and to about 0.03 electron. A positive imbalance makes Vzz more positive, but uneven p orbitals, which aren't counted, often outweigh it.", "The gradient at Au is less sure than the known error says. Those of linear gold(I) were 11 to 38% too small, and those of square-planar gold(III) up to 1.9 mm/s off, most of all where the measured one is near zero."]}, "run_times": {"this_property": ["r²SCAN+rVV10 single point with electric field gradients (22 atoms, 72 k-points): 43 s on 4 vCPUs (Intel Xeon).", "r²SCAN+rVV10 single point (22 atoms, 72 k-points): 26 s on 16 vCPUs (Intel Xeon).", "Together these used 9.8 vCPU-minutes."]}}